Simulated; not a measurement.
{"material": "amorphous BTaO₄ on monolayer WS₂", "family": "amorphous insulators on monolayer channels", "design": {"channel": "WS2", "host": "Ta", "guest": "B", "share": 0.5, "nitrogen": 0}, "what": "one periodic stack of amorphous BTaO₄ and monolayer WS₂, with two interfaces", "formula": "Ta20W12B20H8O84S24", "method": "A stack is periodic, with one perfect trigonal prismatic sheet of 12 formula units between the two faces of a film of the insulator. The film was melted and quenched alone by the learned potential PET-MAD, with every mass set to 25 u, and four hydrogens on each face, which extra anions balance (two H₂O in an oxide). Restraints kept it within 21 Å, the anions apart, and each hydrogen on an anion near its face. That potential, with D3's dispersion, laid the sheet on the film and set the stack's height. Then r²SCAN+rVV10 relaxed its atoms for up to about eight steps at Γ, and r²SCAN at one other k-point lined up the sheet and the film's middle by the potentials at their atoms. The insulator's edges are medians over 6 cells of the glass alone, which PET-MAD quenched and r²SCAN relaxed. They are from PBE0 with 1/ε∞ of exact exchange, in one snapshot of PET-MAD's zero-point and 300 K vibrations. The sheet is cut from the 2H crystal, as r²SCAN+rVV10 relaxes that. Its edges are the free sheet's in HSE06, each moved as spin–orbit coupling moves r²SCAN's. The code is our DFT code, but for the crystal, the spin–orbit shifts and the glass's ε∞, which are VASP's.", "check_against_measurements": {"summary": "This method failed its check, against 20 barriers for holes by photoemission on MoS₂ and WS₂ of one or more layers. A change of insulator was 1.31 eV off (root mean square), where 0.5 was allowed and predicting no change gives 1.28. The values were 1.0 eV off, and the worst, one each of TiO₂ and ZnO, 2.5 eV. Three changes of channel on silica were 0.95 eV off, against 0.57. Six conduction edges by internal photoemission were from 0.4 eV too low to 1.4 eV too high. These figures are from before hydrogen was tethered to the anions in the melt. The channel's gap, which the barrier for electrons subtracts, is unchecked, as are the density, the permittivity and the bonds.", "properties": {}}, "caveats": ["The barriers rest on the dipoles of the film's faces, which the potential and the assumed amount of hydrogen set, and the standard errors leave that out. The potential feels no long-range field, and nothing keeps a film unpolarised. So a stack's barriers are for the film's middle, between faces whose own can differ by 2 eV. An insulator that is grown on a sheet may meet it quite differently, and its screening of the sheet's gap isn't included.", "A stack has a gap if r²SCAN gives it over 0.3 eV at its one k-point. The others are averaged in, and the mean is unsound if they are the majority.", "By our own rule, a cell is partly crystallised if its cations' strongest Bragg peak is over half a perfect crystal's. Glassy ones have 0.15 to 0.4 of it, and some lie between.", "The hybrid's gaps of these glasses can miss those of real films by about 2 eV either way. Silica's is 9.9 eV against a measured 8.9 (Afanas'ev and Stesmans, 2000).", "The quick quench leaves defects in some films, such as molecules of water, or silicon with under four anions."], "this_stack": {"electron_barrier_ev": 1.177, "hole_barrier_ev": 3.254, "r2scan_gap_at_one_k_point_ev": 1.864}, "mean_of_all_stacks": {"electron_barrier_ev": 1.041, "hole_barrier_ev": 3.39, "percent_with_a_gap": 100.0}, "partly_crystallised": false, "strongest_bragg_peak_of_the_cations": 0.169, "closest_pair_across_without_hydrogen": {"atoms": "S–O", "angstrom": 2.96}, "hydrogens_on_no_anion": 0, "oxygens_with_two_or_more_hydrogens": 2, "quench_ps": 15.0, "structure_from_learned_potential": {"lattice_angstrom": [[10.97, 0.0, 0.0], [-5.485, 9.5, 0.0], [0.0, 0.0, 26.442]], "sites_fractional": [["W", 0.1587, 0.6515, 0.0626], ["S", 0.8276, 0.3198, 0.0035], ["S", 0.8249, 0.319, 0.1218], ["W", 0.3254, 0.9859, 0.0625], ["S", 0.992, 0.6521, 0.0035], ["S", 0.9913, 0.6513, 0.1208], ["W", 0.1595, 0.1523, 0.0635], ["S", 0.8253, 0.8191, 0.0035], ["S", 0.8251, 0.8203, 0.121], ["W", 0.3262, 0.4852, 0.0636], ["S", 0.9935, 0.1524, 0.0045], ["S", 0.9912, 0.1513, 0.1225], ["W", 0.4924, 0.8193, 0.0624], ["S", 0.1604, 0.4843, 0.0049], ["S", 0.159, 0.4865, 0.1225], ["W", 0.4922, 0.3189, 0.0628], ["S", 0.1585, 0.986, 0.0036], ["S", 0.1586, 0.9843, 0.1219], ["W", 0.6586, 0.6523, 0.0628], ["S", 0.3252, 0.3188, 0.004], ["S", 0.3266, 0.319, 0.1226], ["W", 0.8251, 0.9861, 0.0626], ["S", 0.4919, 0.6516, 0.0039], ["S", 0.493, 0.6541, 0.1218], ["W", 0.6585, 0.153, 0.0619], ["S", 0.3252, 0.8185, 0.0033], ["S", 0.325, 0.8187, 0.1211], ["W", 0.8248, 0.4851, 0.0625], ["S", 0.4914, 0.1526, 0.003], ["S", 0.492, 0.1518, 0.1216], ["W", 0.9919, 0.819, 0.0625], ["S", 0.6587, 0.4859, 0.0036], ["S", 0.6596, 0.4864, 0.1219], ["W", 0.9927, 0.3186, 0.0634], ["S", 0.6592, 0.9858, 0.003], ["S", 0.6583, 0.9876, 0.1207], ["B", 0.7434, 0.6022, 0.2439], ["O", 0.5581, 0.3166, 0.7522], ["O", 0.9873, 0.7335, 0.7219], ["O", 0.2432, 0.5082, 0.8212], ["B", 0.0004, 0.5097, 0.8616], ["O", 0.3217, 0.3087, 0.7832], ["Ta", 0.5315, 0.4141, 0.8026], ["O", 0.4134, 0.9458, 0.2286], ["O", 0.8193, 0.4565, 0.4497], ["B", 0.8571, 0.0684, 0.5699], ["O", 0.1189, 0.679, 0.3158], ["Ta", 0.808, 0.2887, 0.7047], ["O", 0.7715, 0.195, 0.7673], ["O", 0.6903, 0.6688, 0.3765], ["O", 0.4414, 0.662, 0.3576], ["Ta", 0.125, 0.3157, 0.4342], ["O", 0.3504, 0.7842, 0.7537], ["O", 0.8778, 0.4655, 0.7427], ["O", 0.2726, 0.1037, 0.4695], ["O", 0.1232, 0.1929, 0.4846], ["B", 0.8286, 0.7477, 0.3712], ["Ta", 0.0176, 0.4777, 0.3325], ["O", 0.9101, 0.7928, 0.8061], ["O", 0.8876, 0.3839, 0.8472], ["O", 0.457, 0.6046, 0.6252], ["O", 0.9184, 0.2759, 0.321], ["O", 0.5834, 0.1784, 0.3488], ["O", 0.5322, 0.818, 0.8296], ["O", 0.4211, 0.8483, 0.3176], ["B", 0.4967, 0.5108, 0.2685], ["B", 0.995, 0.7969, 0.2315], ["Ta", 0.9059, 0.6171, 0.7832], ["O", 0.0147, 0.2212, 0.795], ["O", 0.1149, 0.0184, 0.7506], ["O", 0.2488, 0.8939, 0.6667], ["O", 0.7889, 0.974, 0.8329], ["O", 0.0304, 0.9181, 0.258], ["O", 0.1054, 0.7758, 0.2205], ["O", 0.1765, 0.4656, 0.3019], ["O", 0.7766, 0.9569, 0.6], ["O", 0.9589, 0.4089, 0.6563], ["O", 0.301, 0.988, 0.3022], ["O", 0.9102, 0.2481, 0.4559], ["B", 0.6485, 0.942, 0.8405], ["O", 0.9503, 0.2095, 0.895], ["Ta", 0.0484, 0.3101, 0.6373], ["O", 0.5547, 0.4825, 0.6692], ["O", 0.6407, 0.8562, 0.3244], ["Ta", 0.6407, 0.3658, 0.3296], ["O", 0.73, 0.5233, 0.8147], ["Ta", 0.1932, 0.3561, 0.7638], ["O", 0.8403, 0.9562, 0.7384], ["O", 0.6384, 0.2499, 0.6788], ["O", 0.8797, 0.7914, 0.3234], ["B", 0.0048, 0.9025, 0.3091], ["O", 0.3172, 0.0499, 0.3882], ["O", 0.8507, 0.1514, 0.6735], ["O", 0.413, 0.2311, 0.6774], ["O", 0.4791, 0.3257, 0.8662], ["B", 0.2408, 0.0065, 0.3452], ["B", 0.7297, 0.9849, 0.3039], ["O", 0.3184, 0.5363, 0.7307], ["O", 0.0567, 0.4699, 0.4011], ["O", 0.1774, 0.8658, 0.4454], ["O", 0.9002, 0.3398, 0.5327], ["O", 0.0371, 0.6264, 0.8318], ["B", 0.3391, 0.4768, 0.6169], ["B", 0.5622, 0.6066, 0.6542], ["O", 0.9184, 0.7789, 0.4115], ["Ta", 0.3983, 0.6537, 0.7897], ["O", 0.6617, 0.8543, 0.2111], ["Ta", 0.4918, 0.5317, 0.3879], ["O", 0.5566, 0.2492, 0.263], ["Ta", 0.9555, 0.9764, 0.7977], ["O", 0.1268, 0.2836, 0.6974], ["O", 0.0694, 0.5142, 0.9044], ["O", 0.16, 0.4607, 0.4816], ["O", 0.045, 0.9564, 0.5076], ["O", 0.8681, 0.0412, 0.317], ["O", 0.6802, 0.0591, 0.2774], ["O", 0.456, 0.0792, 0.7309], ["O", 0.7515, 0.5034, 0.2701], ["O", 0.2816, 0.6464, 0.2408], ["O", 0.6139, 0.5955, 0.2392], ["B", 0.439, 0.3537, 0.656], ["O", 0.578, 0.4012, 0.3954], ["B", 0.4989, 0.789, 0.3334], ["O", 0.3402, 0.353, 0.6239], ["Ta", 0.254, 0.7926, 0.2643], ["B", 0.9415, 0.1735, 0.3383], ["Ta", 0.5153, 0.0725, 0.2848], ["O", 0.526, 0.5844, 0.7933], ["O", 0.5786, 0.924, 0.6795], ["O", 0.5064, 0.4496, 0.3129], ["B", 0.1497, 0.0854, 0.489], ["O", 0.6512, 0.0631, 0.8564], ["Ta", 0.4124, 0.9136, 0.7019], ["O", 0.298, 0.3911, 0.4004], ["B", 0.2581, 0.0031, 0.4348], ["B", 0.2745, 0.5317, 0.2665], ["O", 0.211, 0.4645, 0.6084], ["Ta", 0.9873, 0.7795, 0.4765], ["Ta", 0.9861, 0.4697, 0.4761], ["O", 0.9489, 0.4575, 0.2513], ["O", 0.5804, 0.3633, 0.5183], ["O", 0.1061, 0.9819, 0.3438], ["O", 0.8014, 0.66, 0.502], ["Ta", 0.7691, 0.9321, 0.6714], ["O", 0.3731, 0.4962, 0.2522], ["Ta", 0.0897, 0.909, 0.6938], ["O", 0.5288, 0.555, 0.4564], ["O", 0.0432, 0.6497, 0.5028], ["O", 0.6691, 0.7316, 0.6712], ["O", 0.8093, 0.0882, 0.5256], ["B", 0.514, 0.2233, 0.709], ["O", 0.0653, 0.0547, 0.8571], ["O", 0.8586, 0.7042, 0.2176], ["O", 0.9896, 0.1709, 0.5876], ["Ta", 0.8423, 0.1952, 0.835], ["O", 0.8308, 0.4501, 0.3473], ["O", 0.966, 0.9338, 0.6561], ["O", 0.0311, 0.1962, 0.377], ["B", 0.8698, 0.2201, 0.5052], ["Ta", 0.6624, 0.4836, 0.4703], ["H", 0.9059, 0.3576, 0.2451], ["H", 0.6338, 0.7583, 0.2207], ["H", 0.5804, 0.8647, 0.2168], ["H", 0.8685, 0.4785, 0.2536], ["H", 0.0062, 0.2991, 0.9118], ["H", 0.0515, 0.1187, 0.8789], ["H", 0.1483, 0.6044, 0.913], ["H", 0.3885, 0.2465, 0.8747]]}, "structure_after_r2scan": {"lattice_angstrom": [[10.97, 0.0, 0.0], [-5.485, 9.5, 0.0], [0.0, 0.0, 26.442]], "sites_fractional": [["W", 0.1562, 0.666, 0.0648], ["S", 0.8229, 0.3326, 0.0053], ["S", 0.8222, 0.3327, 0.1241], ["W", 0.3228, 0.9995, 0.0649], ["S", 0.9898, 0.6663, 0.0052], ["S", 0.9892, 0.6656, 0.1239], ["W", 0.1562, 0.1664, 0.0651], ["S", 0.8227, 0.833, 0.0052], ["S", 0.8231, 0.8333, 0.1238], ["W", 0.3232, 0.4997, 0.0651], ["S", 0.99, 0.1664, 0.0057], ["S", 0.9888, 0.1658, 0.1243], ["W", 0.4898, 0.8331, 0.0647], ["S", 0.1567, 0.4992, 0.0057], ["S", 0.1561, 0.4995, 0.1244], ["W", 0.4894, 0.3329, 0.0649], ["S", 0.1563, 1.0, 0.0056], ["S", 0.1557, 0.9991, 0.1243], ["W", 0.6565, 0.6665, 0.0647], ["S", 0.3226, 0.333, 0.0057], ["S", 0.3231, 0.333, 0.1245], ["W", 0.8224, 0.9995, 0.0647], ["S", 0.4895, 0.666, 0.0055], ["S", 0.4903, 0.6669, 0.1243], ["W", 0.6557, 0.1662, 0.0643], ["S", 0.3228, 0.8329, 0.0055], ["S", 0.3231, 0.8326, 0.124], ["W", 0.8228, 0.4994, 0.0645], ["S", 0.4886, 0.1662, 0.0053], ["S", 0.4896, 0.1663, 0.1242], ["W", 0.9893, 0.8327, 0.0646], ["S", 0.6559, 0.4995, 0.0054], ["S", 0.6567, 0.4997, 0.1241], ["W", 0.9894, 0.3328, 0.0649], ["S", 0.656, 0.9994, 0.005], ["S", 0.6561, 0.0008, 0.1236], ["B", 0.7987, 0.6504, 0.2564], ["O", 0.4896, 0.2608, 0.7456], ["O", 0.963, 0.7077, 0.7094], ["O", 0.1636, 0.4728, 0.7995], ["B", 0.9363, 0.4815, 0.8487], ["O", 0.2604, 0.2744, 0.7663], ["Ta", 0.465, 0.3716, 0.7916], ["O", 0.4665, 0.9844, 0.2381], ["O", 0.8453, 0.4428, 0.466], ["B", 0.8424, 0.0212, 0.5582], ["O", 0.1732, 0.7202, 0.3255], ["Ta", 0.7487, 0.2583, 0.6856], ["O", 0.736, 0.174, 0.7485], ["O", 0.7504, 0.7014, 0.3918], ["O", 0.5037, 0.6991, 0.3695], ["Ta", 0.1864, 0.3163, 0.445], ["O", 0.288, 0.7393, 0.7306], ["O", 0.8147, 0.4354, 0.7236], ["O", 0.314, 0.0966, 0.477], ["O", 0.1703, 0.1888, 0.4957], ["B", 0.8896, 0.77, 0.3868], ["Ta", 0.0707, 0.522, 0.3434], ["O", 0.833, 0.7555, 0.7793], ["O", 0.8352, 0.3523, 0.8311], ["O", 0.4081, 0.571, 0.6149], ["O", 0.9805, 0.3174, 0.3401], ["O", 0.6251, 0.2129, 0.3591], ["O", 0.4666, 0.7912, 0.8089], ["O", 0.4789, 0.8771, 0.3244], ["B", 0.5519, 0.5545, 0.281], ["B", 0.0528, 0.8414, 0.2461], ["Ta", 0.8448, 0.5841, 0.7659], ["O", 0.961, 0.1784, 0.7828], ["O", 0.0544, 0.9876, 0.7332], ["O", 0.1991, 0.8659, 0.6451], ["O", 0.7237, 0.9395, 0.8128], ["O", 0.1003, 0.9574, 0.2775], ["O", 0.1562, 0.8136, 0.2304], ["O", 0.2302, 0.5075, 0.3154], ["O", 0.7341, 0.9098, 0.5812], ["O", 0.8881, 0.3771, 0.6347], ["O", 0.3611, 0.0194, 0.315], ["O", 0.9644, 0.2598, 0.4548], ["B", 0.5853, 0.913, 0.8192], ["O", 0.879, 0.1637, 0.8812], ["Ta", 0.982, 0.2815, 0.6145], ["O", 0.4918, 0.4468, 0.6659], ["O", 0.7023, 0.896, 0.3366], ["Ta", 0.6916, 0.4026, 0.3389], ["O", 0.6663, 0.4885, 0.7955], ["Ta", 0.1306, 0.3223, 0.7476], ["O", 0.788, 0.9463, 0.7185], ["O", 0.5703, 0.2112, 0.6674], ["O", 0.9425, 0.8288, 0.3411], ["B", 0.0718, 0.9354, 0.3279], ["O", 0.3726, 0.0147, 0.404], ["O", 0.7807, 0.1183, 0.6488], ["O", 0.3475, 0.1927, 0.6702], ["O", 0.4261, 0.2957, 0.8563], ["B", 0.3031, 0.0137, 0.3618], ["B", 0.7884, 0.024, 0.3148], ["O", 0.28, 0.5001, 0.7153], ["O", 0.1007, 0.5364, 0.4145], ["O", 0.2309, 0.8532, 0.4679], ["O", 0.9328, 0.3033, 0.5374], ["O", 0.9675, 0.5965, 0.8183], ["B", 0.2865, 0.4454, 0.6081], ["B", 0.5061, 0.5722, 0.6476], ["O", 0.9765, 0.7766, 0.4261], ["Ta", 0.3346, 0.6162, 0.7731], ["O", 0.7036, 0.8953, 0.2204], ["Ta", 0.5515, 0.5693, 0.4007], ["O", 0.6197, 0.2887, 0.2725], ["Ta", 0.8936, 0.9447, 0.7787], ["O", 0.0487, 0.2705, 0.6826], ["O", 0.9958, 0.4905, 0.8942], ["O", 0.1994, 0.4568, 0.488], ["O", 0.0929, 0.9545, 0.5213], ["O", 0.9293, 0.0821, 0.3252], ["O", 0.7379, 0.0999, 0.2902], ["O", 0.3923, 0.0297, 0.7172], ["O", 0.8059, 0.5469, 0.2804], ["O", 0.3262, 0.6767, 0.2498], ["O", 0.6678, 0.6413, 0.2522], ["B", 0.3777, 0.3185, 0.6504], ["O", 0.6279, 0.4317, 0.4074], ["B", 0.5589, 0.8252, 0.3433], ["O", 0.2834, 0.3198, 0.6167], ["Ta", 0.3079, 0.829, 0.2716], ["B", 0.0054, 0.2108, 0.3485], ["Ta", 0.5711, 0.1092, 0.2946], ["O", 0.4528, 0.5414, 0.79], ["O", 0.5226, 0.8884, 0.6586], ["O", 0.5634, 0.491, 0.3251], ["B", 0.195, 0.0789, 0.4998], ["O", 0.5928, 0.0367, 0.8353], ["Ta", 0.3539, 0.8741, 0.6811], ["O", 0.361, 0.4142, 0.4142], ["B", 0.308, 0.9849, 0.4504], ["B", 0.3256, 0.5697, 0.2785], ["O", 0.162, 0.4383, 0.5982], ["Ta", 0.0354, 0.7743, 0.4921], ["Ta", 0.0247, 0.4706, 0.4809], ["O", 0.996, 0.4928, 0.2647], ["O", 0.6011, 0.3718, 0.5289], ["O", 0.1732, 0.0026, 0.3646], ["O", 0.8472, 0.6627, 0.5165], ["Ta", 0.7107, 0.8994, 0.6536], ["O", 0.4262, 0.5359, 0.2662], ["Ta", 0.0417, 0.8777, 0.6772], ["O", 0.5842, 0.5856, 0.4698], ["O", 0.0742, 0.632, 0.5193], ["O", 0.613, 0.6983, 0.6637], ["O", 0.8336, 0.0608, 0.5097], ["B", 0.4482, 0.1775, 0.7001], ["O", 0.9865, 0.9932, 0.8419], ["O", 0.9137, 0.7605, 0.2336], ["O", 0.9613, 0.1121, 0.5854], ["Ta", 0.7891, 0.1642, 0.8186], ["O", 0.8785, 0.4849, 0.3582], ["O", 0.8987, 0.8762, 0.6438], ["O", 0.1048, 0.2244, 0.3828], ["B", 0.9069, 0.2015, 0.5004], ["Ta", 0.6998, 0.4937, 0.4832], ["H", 0.9529, 0.3947, 0.2552], ["H", 0.678, 0.7988, 0.2281], ["H", 0.6172, 0.8986, 0.2217], ["H", 0.917, 0.5184, 0.265], ["H", 0.9326, 0.2397, 0.9045], ["H", 0.9832, 0.0582, 0.8661], ["H", 0.0603, 0.5839, 0.9061], ["H", 0.4121, 0.2091, 0.871]]}, "definitions": "The barrier for holes is the channel's valence edge less the insulator's, and that for electrons is the insulator's conduction edge less the channel's. By our own rule, the glass's valence edge passes over one filled level for every 20 anions, which in oxides usually puts it 0.2 to 0.7 eV under the highest, and with nitrogen can put it further. Its conduction edge passes over up to as many empty levels that are spread over fewer than ten atoms.", "run_times": ["r²SCAN and HSE06 on the channel in our DFT code, 2 runs (3 to 12 atoms): 22 to 28 s each on 16 vCPUs (AMD EPYC, Intel Xeon).", "melt, quench and vibrations of the glass with PET-MAD, 6 runs (108 atoms): 2,777 to 2,928 s each on 4 vCPUs (AMD EPYC).", "r²SCAN relaxation of the glass in our DFT code, 6 runs (108 atoms): 196 to 463 s each on 16 vCPUs (AMD EPYC).", "levels of the glass in our DFT code, once with HSE06 and twice with dielectric-dependent PBE0, 6 runs (108 atoms): 207 to 938 s each on 16 vCPUs (AMD EPYC).", "melt and quench of the film with PET-MAD, 16 runs (132 atoms): 1,993 to 2,353 s each on 4 vCPUs (AMD EPYC).", "relaxation of the sheet on the film with PET-MAD and D3, 16 runs (168 atoms): 502 to 789 s each on 4 vCPUs (AMD EPYC).", "r²SCAN+rVV10 relaxation of the stack in our DFT code, 16 runs (168 atoms): 70 to 147 s each on 16 vCPUs (AMD EPYC, Intel Xeon)."]}